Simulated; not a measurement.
{"material": "amorphous Si₇₄B₂₆ oxide", "family": "silicate glasses and oxynitrides", "design": {"base": "Si", "second": "B", "second_percent": 26, "third": null, "third_percent": 0, "fourth": null, "fourth_percent": 0, "nitrogen": 0}, "nominal_atomic_percent": {"B": 9.06, "O": 65.16, "Si": 25.78}, "method": "One cell of this glass, which learned potentials quenched from the melt and DFT then relaxed. One cell's values scatter about the glass's. Springs kept the hot anions from pairing. So fast a quench leaves more disorder than a real glass has, and the composition may really crystallise or unmix. VASP then calculated the cells in r²SCAN+rVV10 at one k-point, without spin. A cell counts as relaxed if no force is over 0.15 eV/Å. A learned potential proposes how the ions follow a strain or a field, and directions in which it slides are pinned. That can leave one cell's modulus a fifth too high. The moduli are Voigt's averages, an upper bound. Neighbours are counted within 1.32 times the cation's usual distance to its three nearest anions, and their means are over the cations. The mean bond length averages each kind of bond's median. The formation energy is from the elements' crystals and molecules, whose runs had their own cutoff and k-meshes, with no correction. The electrons' responses are plain r²SCAN's. The spectrum is of independent electrons on a finer mesh, with the empty bands raised by HSE06's shift. Tauc's line is fitted where α is 30,000 to 200,000 per cm, and no gap is given where it ends well below the cells' lowest transitions. The index is at 633 nm, from ε∞ in a finite field, with that spectrum's dispersion.", "check_against_measurements": {"summary": "Against measurements on dense films and bulk glasses of oxides and oxynitrides, this method's mean error, and its root-mean-square error in a change, were: density 1% low and 5% (45 cases); Young's modulus 18% low and 21% (29 cases); index 1% high and 3% (34 cases); dielectric constant κ 3% low and 37% (76 cases); Tauc gap 13% low and 23% (31 cases, and 1 with no value). Over amorphous materials of all sorts, they were 1% high and 2% for 50 bond lengths, and 1% high and 13% for 53 coordination numbers. No formation energy or thermal conductivity was compared.", "properties": {"density": {"bar": "met", "least_change_taken_as_resolved": "12%"}, "Young's modulus": {"bar": "missed, with an error in a change of 21% (23% among films), against a bar of 11% and 64% for predicting no change", "least_change_taken_as_resolved": "26%"}, "refractive index": {"bar": "missed, with an error in a change of 4.1% among films, against a bar of 3.5% and 19% for predicting no change", "least_change_taken_as_resolved": "7%"}, "dielectric constant κ": {"bar": "missed, with an error in a change of 37% (45% among films), against a bar of 15% and 90% for predicting no change", "least_change_taken_as_resolved": "57%"}, "Tauc gap": {"bar": "missed, with an error in a change of 23%, against a bar of 9% and 39% for predicting no change", "least_change_taken_as_resolved": "26%"}, "mean bond length": {"bar": "missed, with an error in a change of 2.7% among films, against a bar of 2% and 22% for predicting no change", "least_change_taken_as_resolved": "4%"}, "mean coordination number": {"bar": "missed, with an error in a change of 13% (15% among films), against a bar of 10% and 69% for predicting no change", "least_change_taken_as_resolved": "17%"}}}, "atoms_in_the_cell": {"B": 10, "O": 67, "Si": 26}, "density_g_per_cm3": 2.292, "youngs_modulus_gpa": 56.746, "mean_coordination": 3.722, "mean_bond_length_angstrom": 1.564, "formation_energy_ev_per_atom": -2.852, "bulk_modulus_gpa": 38.062, "shear_modulus_gpa": 22.671, "failures": [], "structure_from_the_learned_potential": {"cubic_cell_side_angstrom": 11.165, "positions_angstrom": {"B": [[4.912, 10.586, 0.775], [5.32, 3.375, 10.509], [2.577, 7.008, 2.861], [2.902, 2.528, 10.21], [0.804, 0.513, 6.203], [6.569, 10.994, 8.436], [4.076, 6.871, 0.846], [2.294, 7.932, 7.336], [6.234, 6.42, 1.982], [0.145, 6.93, 6.413]], "O": [[1.507, 6.503, 10.178], [10.832, 3.467, 8.102], [4.049, 3.257, 10.037], [7.026, 3.19, 6.898], [8.002, 1.166, 1.059], [0.467, 9.215, 4.273], [7.06, 0.791, 7.66], [10.105, 3.496, 4.629], [0.538, 10.407, 6.654], [0.774, 8.954, 1.688], [10.574, 6.251, 0.628], [1.823, 4.07, 6.968], [8.289, 10.783, 3.154], [9.867, 10.487, 1.017], [10.476, 7.997, 6.235], [3.521, 7.442, 3.745], [11.098, 5.744, 5.787], [10.377, 6.038, 9.182], [4.013, 6.771, 10.663], [7.814, 7.786, 4.578], [5.892, 5.133, 2.314], [6.729, 4.586, 4.736], [7.329, 10.111, 9.187], [10.564, 3.897, 10.659], [2.938, 6.689, 1.586], [8.507, 4.143, 9.061], [7.426, 8.075, 7.115], [5.434, 1.559, 5.586], [1.933, 2.623, 9.254], [0.731, 0.719, 4.843], [1.081, 1.492, 7.093], [8.705, 5.085, 6.329], [1.244, 6.945, 3.211], [8.298, 4.927, 0.368], [2.862, 8.447, 6.196], [6.331, 5.748, 7.259], [7.563, 6.501, 9.465], [4.524, 3.552, 3.943], [9.443, 10.235, 5.442], [3.558, 10.513, 0.724], [9.832, 7.988, 2.854], [2.714, 1.788, 0.18], [6.043, 4.467, 10.112], [5.301, 7.182, 1.374], [6.866, 10.045, 5.327], [9.219, 5.739, 3.841], [1.077, 10.878, 0.061], [5.895, 2.441, 0.141], [5.539, 0.344, 1.583], [7.971, 1.243, 5.264], [7.478, 6.94, 2.182], [2.99, 1.751, 4.791], [2.896, 8.038, 8.554], [5.594, 9.672, 0.001], [3.418, 5.483, 8.469], [10.17, 4.022, 2.068], [10.038, 1.488, 2.705], [10.909, 8.529, 10.507], [2.068, 0.592, 2.479], [1.041, 2.82, 3.276], [3.51, 5.944, 5.878], [1.222, 7.081, 7.244], [6.595, 2.638, 2.701], [5.217, 10.686, 8.648], [5.626, 8.001, 8.932], [4.214, 3.563, 6.57], [5.341, 7.89, 5.513]], "Si": [[10.826, 9.468, 5.649], [6.498, 1.65, 1.4], [2.94, 6.677, 9.469], [8.572, 7.116, 3.346], [8.151, 10.879, 4.762], [9.092, 0.386, 1.964], [10.593, 2.942, 3.173], [5.847, 9.463, 9.594], [11.124, 6.896, 10.39], [4.262, 2.613, 5.243], [1.745, 1.462, 3.81], [0.024, 9.706, 0.469], [3.256, 4.809, 7.003], [6.843, 8.458, 5.649], [5.987, 3.975, 3.419], [9.802, 5.005, 5.148], [1.164, 2.898, 7.859], [6.743, 7.063, 8.186], [7.142, 4.676, 6.319], [9.9, 4.766, 0.697], [2.319, 0.382, 0.881], [6.853, 1.695, 6.354], [7.567, 4.993, 10.076], [10.106, 4.4, 9.173], [0.256, 8.225, 3.019], [3.809, 7.44, 5.333]]}}, "structure_relaxed_by_dft": {"cubic_cell_side_angstrom": 11.144, "positions_angstrom": {"B": [[4.904, 10.56, 0.792], [5.301, 3.366, 10.482], [2.562, 6.994, 2.859], [2.878, 2.531, 10.206], [0.803, 0.505, 6.212], [6.574, 10.981, 8.432], [4.066, 6.864, 0.854], [2.289, 7.934, 7.336], [6.232, 6.415, 1.977], [0.152, 6.905, 6.398]], "O": [[1.503, 6.467, 10.155], [10.799, 3.46, 8.065], [4.029, 3.25, 10.01], [7.017, 3.188, 6.882], [7.998, 1.17, 1.034], [0.482, 9.216, 4.256], [7.068, 0.792, 7.65], [10.059, 3.473, 4.623], [0.533, 10.373, 6.654], [0.787, 8.935, 1.668], [10.548, 6.239, 0.62], [1.829, 4.06, 6.969], [8.255, 10.761, 3.132], [9.849, 10.452, 1.013], [10.461, 7.968, 6.192], [3.503, 7.438, 3.742], [11.096, 5.71, 5.781], [10.348, 6.027, 9.148], [4.012, 6.764, 10.648], [7.803, 7.762, 4.573], [5.892, 5.124, 2.299], [6.725, 4.584, 4.719], [7.325, 10.077, 9.18], [10.533, 3.89, 10.626], [2.923, 6.675, 1.585], [8.474, 4.134, 9.034], [7.42, 8.065, 7.103], [5.434, 1.547, 5.577], [1.897, 2.626, 9.264], [0.712, 0.725, 4.852], [1.098, 1.482, 7.095], [8.693, 5.093, 6.321], [1.227, 6.929, 3.212], [8.272, 4.911, 0.368], [2.865, 8.44, 6.194], [6.313, 5.739, 7.243], [7.546, 6.499, 9.452], [4.521, 3.537, 3.932], [9.425, 10.209, 5.415], [3.547, 10.492, 0.748], [9.816, 7.996, 2.844], [2.709, 1.793, 0.203], [6.022, 4.464, 10.094], [5.289, 7.18, 1.385], [6.849, 10.029, 5.311], [9.23, 5.737, 3.829], [1.072, 10.87, 0.054], [5.878, 2.429, 0.13], [5.543, 0.34, 1.59], [7.969, 1.247, 5.247], [7.478, 6.929, 2.175], [2.983, 1.741, 4.79], [2.877, 8.045, 8.564], [5.576, 9.644, 0.009], [3.429, 5.488, 8.451], [10.142, 4.002, 2.059], [10.025, 1.467, 2.7], [10.895, 8.513, 10.467], [2.04, 0.582, 2.486], [1.034, 2.821, 3.281], [3.505, 5.932, 5.861], [1.22, 7.079, 7.236], [6.598, 2.631, 2.693], [5.214, 10.681, 8.652], [5.603, 7.989, 8.902], [4.22, 3.555, 6.559], [5.335, 7.869, 5.504]], "Si": [[10.808, 9.448, 5.63], [6.494, 1.649, 1.389], [2.939, 6.669, 9.458], [8.569, 7.11, 3.338], [8.134, 10.861, 4.741], [9.074, 0.378, 1.948], [10.564, 2.927, 3.169], [5.835, 9.441, 9.583], [11.102, 6.879, 10.358], [4.258, 2.599, 5.236], [1.731, 1.456, 3.817], [0.029, 9.686, 0.451], [3.261, 4.802, 6.992], [6.832, 8.443, 5.636], [5.984, 3.968, 3.404], [9.791, 4.991, 5.14], [1.156, 2.89, 7.854], [6.729, 7.053, 8.168], [7.132, 4.674, 6.304], [9.875, 4.753, 0.694], [2.308, 0.384, 0.89], [6.855, 1.691, 6.342], [7.543, 4.987, 10.055], [10.074, 4.389, 9.138], [0.261, 8.221, 3.006], [3.802, 7.432, 5.325]]}}, "run_times": ["melt and quench on the learned potential PET-MAD-S 1.6 (with VASP's single points, to correct its pressure) (103 atoms): 7,369 s on 4 vCPUs (AMD EPYC).", "r²SCAN+rVV10 relaxation in VASP, 6 runs (98 to 103 atoms): 194 to 592 s each on 16 vCPUs (AMD EPYC, Intel Xeon).", "r²SCAN response to a field in VASP, 4 runs (98 to 103 atoms): 655 to 1,531 s each on 16 vCPUs (AMD EPYC, Intel Xeon).", "r²SCAN response to a field in VASP (again, by damped steps, as the Born charges had missed their sum rule), 2 runs (98 to 103 atoms): 1,503 to 2,003 s each on 16 vCPUs (AMD EPYC, Intel Xeon).", "r²SCAN+rVV10 force constants in VASP, 4 runs (98 to 103 atoms): 421 to 739 s each on 16 vCPUs (AMD EPYC, Intel Xeon).", "r²SCAN+rVV10 elastic constants in VASP, 6 runs (98 to 103 atoms): 562 to 1,104 s each on 16 vCPUs (AMD EPYC, Intel Xeon).", "HSE06 levels in VASP, 4 runs (98 to 103 atoms): 85 to 225 s each on 16 vCPUs (AMD EPYC).", "r²SCAN optical spectrum in VASP, 4 runs (98 to 103 atoms): 430 to 717 s each on 16 vCPUs (AMD EPYC, Intel Xeon).", "melt and quench on the learned potential PET-MAD-S 1.6, 5 runs (98 to 103 atoms): 2,999 to 7,199 s each on 4 vCPUs (AMD EPYC, Intel Xeon)."]}